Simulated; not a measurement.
{"material": "amorphous SiO₂/largely crystalline HfO₂ with an oxide layer of 50% Mg and 50% Sr, at 10.9×10¹⁴ cations/cm²", "family": "thinner and thicker dipole layers between amorphous silica and largely crystalline hafnia", "design": {"dopant": "Mg", "codopant": "Sr", "share": 50, "cations": 12}, "added_cations_1e14_per_cm2": {"Mg": 5.44, "Sr": 5.44}, "method": "Learned potentials made this structure. NEP89 quenched the two films, and PET-MAD relaxed them, and then, with every mass set to 25 u, melted the middle of the stack at 5000 K, held it at 3200 K for 4.5 ps, cooled it to 1400 K in 9 ps and then to 100 K, and relaxed it. r²SCAN at 500 eV (PAW, Γ point, dipole correction) then relaxed it for up to 12 steps, towards 0.12 eV/Å. Atoms tagged 0 stayed where the potentials put them, and those tagged 2 moved as one body. The undoped stacks' and crystalline oxides' values were calculated beforehand in the DFT code, with the same PAW files. A threshold shift is the vacuum step of a blank, which is the same stack with a layer of HfO₂, less this stack's. The blank's layer has as many cations as this one. What HSE06 adds to the blank is taken from a blank with eight. No cell was tested for whether bonds still join the silica to the hafnia.", "check_against_measurements": "At this dose the method failed its check. With La, Al and Y, mean shifts from the blank were 0.37 V off, where predicting no shift gives 0.29, though the three came out in the measured order. From the stack with no layer, which wasn't the check's zero, they were 0.20 V off. The measured values were interpolated or scaled from other doses, and the other elements and quantities are unchecked at this one. Measured with Mg alone, in other stacks: −0.2 V (Ritzenthaler et al., ICICDT 2015) and −0.5 V (Sato et al., VLSI Symposium 2008), both at unknown doses. Measured with Sr alone, in other stacks: the most negative of five caps of unknown dose (Kirsch et al., Applied Physics Letters, 2008), whose shifts were 0.25 to 0.6 V in size (Sivasubramani et al., VLSI Symposium 2007).", "limits": "There is no silicon channel, gate metal or fixed charge, and the layer was put at the interface by hand. The potentials have no explicit long-range electrostatics. PET-MAD's energies favour large dipoles more than r²SCAN's do, so it probably exaggerates differences between layers. The slab's free faces can set its gap. The melt's height is fixed by an assumed volume for each oxide, which the added thickness mostly repeats.", "note": "This is one small glass. Its step scatters from glass to glass by 0.6 to 1.2 V, depending on the layer, so only the mean of many is a prediction. A state's shares are as the DFT code divides it among the atoms, and another division would give other shares.", "zero_of_the_shifts": "The blank only adds HfO₂ to HfO₂, which should shift nothing, yet its vacuum step lies 0.41 ± 0.05 V from that of the stack with no layer, for an unknown cause. So the zero of these shifts is unsure by about that much, and those from the blank were mostly more negative than the measured ones.", "threshold_shift_of_all_cells_V": {"mean": -1.234, "standard_error": 0.091, "cells": 128, "mean_from_the_stack_with_no_layer": -0.824}, "r2SCAN": {"vacuum_step_hafnia_less_silica_eV": -0.263, "slab_gap_eV": 3.842, "highest_filled_state_shares": {"O": 0.91, "Si": 0.01, "Hf": 0.0, "Sr": 0.07, "Mg": 0.02}, "lowest_empty_state_shares": {"O": 0.64, "Si": 0.21, "Hf": 0.01, "Sr": 0.06, "Mg": 0.07}, "threshold_shift_V": -1.451, "largest_force_left_eV_per_angstrom": 0.49, "dopants": {"Mg": {"effective_coordination_number": 4.13, "oxygen_bond_angstrom": 2.012, "share_of_its_oxygens_on_Si": 0.57, "share_of_its_oxygens_on_Hf": 0.38}, "Sr": {"effective_coordination_number": 5.5, "oxygen_bond_angstrom": 2.581, "share_of_its_oxygens_on_Si": 0.68, "share_of_its_oxygens_on_Hf": 0.43}}, "Si_O_Si_bridges": 39, "oxygens_on_one_Si": 18, "O_O_bonds": 0}, "structure_from_the_learned_potentials": {"cell_angstrom": [10.5, 10.5, 30.0], "elements": "O Si Si O O Si Si O O Si O O O O O O Si Si O O O O O Si O O O O O Si O O Si Si Si O O O O O Si O Si O O Si O Si O O O O O O Si Si Si O Si O Si O O O O O Si Si Si O O O O O O O Hf O O Hf Hf O Hf O Hf O O Hf O O O Hf O O Hf O Hf O O Hf O O O O Hf O O O Hf Hf O O O Hf O Hf O Hf O O O Hf O Hf O Hf O O O Hf O O Hf O O Hf O Hf O O O Hf O O Sr Mg O Sr O Mg O Mg Sr O O O O Mg O Sr O O Sr O O Mg Mg Sr", "tags": "011101101001001000001100111100000101100011010011010001100011010011011000122121121211212112122221111211222212211222212111211221121211122122112122111111111111111111111111", "positions_angstrom": [[3.617, 1.126, 7.585], [1.511, 1.169, 10.894], [8.489, 10.426, 11.921], [8.319, 0.943, 10.602], [2.63, 7.328, 5.758], [6.067, 6.045, 12.511], [4.441, 0.989, 13.903], [6.095, 4.151, 5.995], [7.711, 5.968, 12.596], [1.507, 3.139, 6.381], [9.418, 0.23, 6.212], [1.372, 7.801, 10.012], [2.141, 4.634, 6.142], [0.182, 6.115, 6.204], [6.028, 2.99, 10.451], [10.441, 2.784, 6.049], [6.279, 2.517, 6.186], [1.749, 6.162, 6.534], [7.219, 9.412, 7.064], [8.988, 1.961, 8.135], [1.376, 8.203, 12.756], [5.746, 0.048, 14.083], [2.459, 2.173, 5.484], [8.832, 9.543, 7.165], [5.206, 4.654, 12.372], [4.199, 8.616, 11.062], [9.977, 9.794, 11.681], [2.701, 3.993, 15.062], [9.32, 8.074, 6.769], [2.61, 7.685, 8.854], [4.846, 8.746, 6.525], [6.202, 2.205, 7.785], [6.778, 5.261, 6.986], [8.392, 7.79, 16.218], [9.443, 6.507, 7.14], [0.296, 1.307, 9.827], [7.095, 2.94, 12.985], [1.699, 2.822, 7.976], [9.465, 6.393, 8.772], [7.808, 2.2, 5.734], [0.118, 6.432, 9.998], [6.072, 6.676, 10.921], [3.26, 8.761, 6.302], [9.883, 7.447, 11.083], [5.09, 1.649, 5.469], [9.194, 1.832, 6.51], [2.828, 1.718, 10.101], [0.664, 8.71, 11.414], [9.324, 9.931, 8.664], [10.357, 4.893, 13.837], [3.969, 6.852, 9.168], [2.619, 8.9, 7.779], [6.53, 4.688, 8.486], [7.444, 9.193, 11.951], [5.784, 3.103, 12.108], [3.077, 2.262, 8.612], [6.088, 8.315, 7.431], [6.265, 6.781, 6.941], [3.297, 2.91, 16.068], [1.137, 2.046, 12.188], [3.602, 1.123, 5.954], [3.121, 0.118, 13.668], [8.343, 5.433, 6.641], [1.749, 6.509, 8.142], [7.908, 7.904, 14.66], [0.611, 5.094, 10.622], [5.746, 3.326, 8.863], [9.337, 0.919, 9.33], [5.021, 7.657, 10.159], [5.972, 8.356, 9.064], [3.092, 10.142, 5.452], [4.138, 3.494, 8.712], [2.015, 2.197, 16.876], [0.349, 7.941, 22.525], [0.398, 9.692, 24.48], [9.461, 6.153, 20.687], [1.764, 9.69, 23.005], [2.218, 6.445, 17.035], [6.818, 0.885, 18.86], [7.012, 2.683, 23.023], [0.024, 7.962, 20.422], [5.601, 0.938, 22.535], [0.322, 0.953, 17.101], [4.309, 2.812, 20.293], [9.604, 4.434, 24.115], [3.913, 8.017, 19.027], [8.456, 9.688, 24.545], [0.153, 4.444, 20.3], [1.726, 4.385, 18.905], [8.124, 4.433, 22.737], [6.874, 4.392, 18.833], [7.012, 6.184, 23.023], [3.199, 9.688, 24.539], [8.458, 6.188, 24.545], [1.763, 2.689, 23.002], [6.756, 9.674, 20.832], [5.479, 8.032, 20.408], [7.606, 6.537, 16.98], [9.384, 0.899, 18.553], [7.016, 9.685, 23.019], [1.476, 9.696, 20.94], [4.266, 9.738, 20.829], [5.642, 2.684, 24.496], [5.597, 4.433, 22.537], [1.762, 6.19, 23.005], [2.878, 7.94, 22.721], [9.558, 4.74, 18.564], [8.127, 7.935, 22.732], [9.602, 7.936, 24.115], [5.638, 4.366, 20.422], [6.667, 6.209, 20.852], [5.598, 7.929, 22.536], [8.457, 2.683, 24.549], [9.604, 0.937, 24.114], [5.643, 6.182, 24.496], [2.83, 9.706, 19.443], [0.347, 4.439, 22.524], [5.449, 0.956, 20.341], [9.436, 9.749, 20.525], [1.378, 8.196, 18.859], [0.4, 2.689, 24.481], [2.794, 2.582, 18.984], [6.758, 2.624, 20.909], [4.345, 4.437, 24.117], [5.642, 9.686, 24.486], [2.562, 6.36, 18.956], [1.515, 6.285, 20.772], [2.881, 0.938, 22.719], [9.516, 2.746, 20.457], [4.346, 7.936, 24.117], [4.364, 5.587, 19.458], [6.73, 7.991, 18.919], [0.038, 1.01, 20.443], [2.877, 4.442, 22.721], [0.398, 6.188, 24.482], [8.028, 9.663, 18.948], [0.352, 0.943, 22.523], [4.347, 0.936, 24.116], [0.898, 9.822, 16.277], [1.555, 2.638, 20.817], [8.129, 0.936, 22.728], [8.144, 6.144, 19.043], [3.2, 2.689, 24.532], [3.2, 6.191, 24.536], [2.047, 4.423, 12.801], [7.938, 7.462, 11.21], [9.877, 1.898, 15.708], [9.312, 3.435, 12.24], [8.733, 0.75, 13.254], [9.198, 6.441, 14.012], [5.384, 7.115, 13.467], [3.1, 9.138, 12.47], [0.495, 4.654, 16.254], [9.276, 7.866, 18.819], [8.216, 9.284, 16.893], [9.909, 7.151, 15.954], [4.053, 3.491, 17.4], [6.457, 8.769, 13.681], [1.446, 0.874, 18.958], [7.502, 1.451, 15.103], [3.958, 0.791, 18.845], [1.781, 10.052, 11.116], [5.278, 5.627, 17.082], [4.613, 2.092, 12.652], [4.328, 1.882, 15.296], [0.919, 7.969, 16.875], [7.963, 2.575, 19.25], [0.625, 0.22, 13.941]]}, "structure_after_r2SCAN": {"cell_angstrom": [10.5, 10.5, 30.0], "elements": "O Si Si O O Si Si O O Si O O O O O O Si Si O O O O O Si O O O O O Si O O Si Si Si O O O O O Si O Si O O Si O Si O O O O O O Si Si Si O Si O Si O O O O O Si Si Si O O O O O O O Hf O O Hf Hf O Hf O Hf O O Hf O O O Hf O O Hf O Hf O O Hf O O O O Hf O O O Hf Hf O O O Hf O Hf O Hf O O O Hf O Hf O Hf O O O Hf O O Hf O O Hf O Hf O O O Hf O O Sr Mg O Sr O Mg O Mg Sr O O O O Mg O Sr O O Sr O O Mg Mg Sr", "tags": "011101101001001000001100111100000101100011010011010001100011010011011000122121121211212112122221111211222212211222212111211221121211122122112122111111111111111111111111", "positions_angstrom": [[3.617, 1.126, 7.585], [1.483, 1.178, 10.86], [8.377, 10.379, 11.754], [8.241, 0.971, 10.516], [2.63, 7.328, 5.758], [6.217, 5.906, 12.492], [4.492, 0.95, 13.738], [6.095, 4.151, 5.995], [7.831, 5.754, 12.396], [1.507, 3.139, 6.381], [9.418, 0.23, 6.212], [1.345, 7.833, 9.967], [2.141, 4.634, 6.142], [0.182, 6.115, 6.204], [6.082, 2.961, 10.408], [10.441, 2.784, 6.049], [6.279, 2.517, 6.186], [1.749, 6.162, 6.534], [7.219, 9.412, 7.064], [8.988, 1.961, 8.135], [1.206, 8.261, 12.726], [5.732, -0.065, 13.973], [2.459, 2.173, 5.484], [8.832, 9.543, 7.165], [5.252, 4.594, 12.284], [4.136, 8.544, 11.098], [9.874, 9.766, 11.414], [3.374, 4.473, 14.565], [9.32, 8.074, 6.769], [2.61, 7.685, 8.854], [4.846, 8.746, 6.525], [6.202, 2.205, 7.785], [6.778, 5.261, 6.986], [8.854, 8.223, 15.619], [9.443, 6.507, 7.14], [0.306, 1.288, 9.768], [7.078, 2.889, 13.043], [1.699, 2.822, 7.976], [9.465, 6.393, 8.772], [7.808, 2.2, 5.734], [0.164, 6.394, 9.956], [6.04, 6.679, 10.97], [3.26, 8.761, 6.302], [9.932, 7.338, 11.116], [5.09, 1.649, 5.469], [9.194, 1.832, 6.51], [2.823, 1.722, 10.101], [0.617, 8.75, 11.296], [9.324, 9.931, 8.664], [10.883, 5.194, 13.588], [3.969, 6.852, 9.168], [2.619, 8.9, 7.779], [6.53, 4.688, 8.486], [7.353, 9.135, 11.659], [5.849, 3.044, 12.056], [3.077, 2.262, 8.612], [6.088, 8.315, 7.431], [6.265, 6.781, 6.941], [3.741, 3.319, 15.592], [1.104, 2.029, 12.157], [3.602, 1.123, 5.954], [3.107, 0.165, 13.583], [8.343, 5.433, 6.641], [1.749, 6.509, 8.142], [8.438, 8.211, 14.036], [0.824, 5.102, 10.473], [5.746, 3.326, 8.863], [9.325, 0.926, 9.322], [5.027, 7.654, 10.175], [5.972, 8.356, 9.064], [3.092, 10.142, 5.452], [4.138, 3.494, 8.712], [2.332, 2.902, 16.368], [0.874, 8.538, 21.981], [0.922, 10.29, 23.936], [9.958, 6.772, 20.127], [2.288, 10.288, 22.461], [2.745, 7.072, 16.558], [7.298, 1.396, 18.206], [7.537, 3.281, 22.479], [0.563, 8.536, 19.89], [6.126, 1.536, 21.991], [0.736, 1.608, 16.6], [4.843, 3.383, 19.771], [10.129, 5.032, 23.571], [4.488, 8.561, 18.607], [8.981, 10.286, 24.001], [0.691, 5.062, 19.754], [2.288, 4.968, 18.388], [8.648, 5.031, 22.192], [7.529, 4.918, 18.329], [7.537, 6.782, 22.479], [3.724, 10.286, 23.995], [8.983, 6.785, 24.001], [2.288, 3.287, 22.458], [7.32, 10.297, 20.262], [6.067, 8.646, 19.892], [8.059, 7.036, 16.431], [9.846, 1.508, 18.057], [7.54, 10.283, 22.474], [2.004, 10.316, 20.412], [4.821, 10.352, 20.307], [6.167, 3.281, 23.951], [6.122, 5.031, 21.993], [2.287, 6.788, 22.46], [3.403, 8.538, 22.177], [10.19, 5.429, 17.986], [8.652, 8.533, 22.187], [10.127, 8.534, 23.571], [6.191, 4.94, 19.837], [7.15, 6.79, 20.295], [6.123, 8.527, 21.992], [8.982, 3.281, 24.004], [10.129, 1.535, 23.57], [6.168, 6.78, 23.952], [3.373, 10.278, 18.94], [0.872, 5.037, 21.979], [5.976, 1.545, 19.776], [9.973, 10.307, 19.96], [1.98, 8.75, 18.425], [0.924, 3.287, 23.936], [3.307, 3.146, 18.509], [7.292, 3.173, 20.338], [4.87, 5.035, 23.573], [6.167, 10.284, 23.942], [3.166, 6.911, 18.458], [2.055, 6.847, 20.249], [3.406, 1.536, 22.175], [10.063, 3.364, 19.88], [4.87, 8.534, 23.573], [4.943, 6.027, 18.712], [7.351, 8.553, 18.42], [0.572, 1.6, 19.924], [3.402, 5.04, 22.177], [0.923, 6.785, 23.937], [8.576, 10.203, 18.415], [0.876, 1.541, 21.979], [4.872, 1.534, 23.571], [1.231, 10.373, 16.031], [2.081, 3.224, 20.289], [8.654, 1.534, 22.184], [8.659, 6.713, 18.462], [3.725, 3.287, 23.988], [3.725, 6.788, 23.992], [2.318, 4.3, 12.37], [7.974, 7.34, 11.153], [10.082, 2.17, 15.119], [9.417, 3.449, 12.86], [8.594, 0.597, 13.143], [10.122, 6.963, 13.473], [5.736, 6.925, 13.647], [3.023, 9.161, 12.461], [1.164, 5.301, 15.891], [9.912, 8.461, 18.158], [8.58, 9.746, 16.243], [10.427, 7.727, 15.433], [4.584, 3.881, 16.868], [6.61, 8.759, 13.479], [1.95, 1.461, 18.432], [7.488, 1.288, 15.159], [4.465, 1.366, 18.312], [1.743, 10.053, 11.091], [5.633, 6.066, 16.177], [4.666, 1.97, 12.425], [4.512, 2.005, 15.018], [1.24, 8.526, 16.619], [8.493, 3.105, 18.704], [0.43, 0.142, 13.785]]}, "run_times": ["melt and quench of 2 cells with the learned potential PET-MAD, 64 runs (168 atoms): 3,238 to 5,884 s each on 4 vCPUs (AMD EPYC, Intel Xeon).", "r²SCAN relaxation, 128 runs (168 atoms): 125 to 979 s each on 16 vCPUs (AMD EPYC, Intel Xeon).", "HSE06 single point, 4 runs (168 atoms): 448 to 914 s each on 16 vCPUs (AMD EPYC, Intel Xeon)."]}